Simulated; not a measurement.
{"material": "amorphous Al₀.₇Nd₀.₃O₁.₅ on monolayer WS₂", "family": "amorphous insulators on monolayer channels", "design": {"channel": "WS2", "host": "Al", "guest": "Nd", "share": 0.3, "nitrogen": 0}, "what": "one periodic stack of amorphous Al₀.₇Nd₀.₃O₁.₅ and monolayer WS₂, with two interfaces", "formula": "Al35Nd15W12H8O79S24", "method": "A stack is periodic, with one perfect trigonal prismatic sheet of 12 formula units between the two faces of a film of the insulator. The film was melted and quenched alone by the learned potential PET-MAD, with every mass set to 25 u, and four hydrogens on each face, which extra anions balance (two H₂O in an oxide). Restraints kept it within 21 Å, the anions apart, and each hydrogen on an anion near its face. That potential, with D3's dispersion, laid the sheet on the film and set the stack's height. Then r²SCAN+rVV10 relaxed its atoms for up to about eight steps at Γ, and r²SCAN at one other k-point lined up the sheet and the film's middle by the potentials at their atoms. The insulator's edges are medians over 6 cells of the glass alone, which PET-MAD quenched and r²SCAN relaxed. They are from PBE0 with 1/ε∞ of exact exchange, in one snapshot of PET-MAD's zero-point and 300 K vibrations. The sheet is cut from the 2H crystal, as r²SCAN+rVV10 relaxes that. Its edges are the free sheet's in HSE06, each moved as spin–orbit coupling moves r²SCAN's. The code is our DFT code, but for the crystal, the spin–orbit shifts and the glass's ε∞, which are VASP's.", "check_against_measurements": {"summary": "This method failed its check, against 20 barriers for holes by photoemission on MoS₂ and WS₂ of one or more layers. A change of insulator was 1.31 eV off (root mean square), where 0.5 was allowed and predicting no change gives 1.28. The values were 1.0 eV off, and the worst, one each of TiO₂ and ZnO, 2.5 eV. Three changes of channel on silica were 0.95 eV off, against 0.57. Six conduction edges by internal photoemission were from 0.4 eV too low to 1.4 eV too high. These figures are from before hydrogen was tethered to the anions in the melt. The channel's gap, which the barrier for electrons subtracts, is unchecked, as are the density, the permittivity and the bonds.", "properties": {}}, "known_limit": "Where our DFT code holds a lanthanide's 4f shell in the core, it uses pslibrary's PAW files with an added f projector. That projector was set by agreement with VASP, so a repeat in VASP isn't wholly independent.", "caveats": ["The barriers rest on the dipoles of the film's faces, which the potential and the assumed amount of hydrogen set, and the standard errors leave that out. The potential feels no long-range field, and nothing keeps a film unpolarised. So a stack's barriers are for the film's middle, between faces whose own can differ by 2 eV. An insulator that is grown on a sheet may meet it quite differently, and its screening of the sheet's gap isn't included.", "A stack has a gap if r²SCAN gives it over 0.3 eV at its one k-point. The others are averaged in, and the mean is unsound if they are the majority.", "The learned potential treated Nd as La. DFT has Nd with its 4f shell in the core, so the edges leave out any 4f levels.", "By our own rule, a cell is partly crystallised if its cations' strongest Bragg peak is over half a perfect crystal's. Glassy ones have 0.15 to 0.4 of it, and some lie between.", "The hybrid's gaps of these glasses can miss those of real films by about 2 eV either way. Silica's is 9.9 eV against a measured 8.9 (Afanas'ev and Stesmans, 2000).", "The quick quench leaves defects in some films, such as molecules of water, or silicon with under four anions."], "against_photoemission": "This very pair wasn't compared. In the check's Al₂O₃ on monolayer WS₂, the barrier for holes is 0.32 eV above one group's measured value. This design may miss by another amount.", "this_stack": {"electron_barrier_ev": 2.023, "hole_barrier_ev": 2.229, "r2scan_gap_at_one_k_point_ev": 2.408}, "mean_of_all_stacks": {"electron_barrier_ev": 2.487, "hole_barrier_ev": 1.757, "percent_with_a_gap": 100.0}, "partly_crystallised": false, "strongest_bragg_peak_of_the_cations": 0.202, "closest_pair_across_without_hydrogen": {"atoms": "S–O", "angstrom": 2.94}, "hydrogens_on_no_anion": 0, "oxygens_with_two_or_more_hydrogens": 0, "quench_ps": 15.3, "structure_from_learned_potential": {"lattice_angstrom": [[10.97, 0.0, 0.0], [-5.485, 9.5, 0.0], [0.0, 0.0, 27.573]], "sites_fractional": [["W", 0.1775, 0.6653, 0.0481], ["S", 0.8443, 0.3328, 0.9913], ["S", 0.8444, 0.3325, 0.1048], ["W", 0.3446, 0.9995, 0.048], ["S", 0.0112, 0.6663, 0.9917], ["S", 0.0114, 0.6655, 0.1052], ["W", 0.1779, 0.1661, 0.048], ["S", 0.8473, 0.8324, 0.9931], ["S", 0.8443, 0.8326, 0.1043], ["W", 0.3441, 0.4984, 0.0476], ["S", 0.0106, 0.1652, 0.9914], ["S", 0.0114, 0.1665, 0.1048], ["W", 0.5109, 0.8319, 0.0479], ["S", 0.1775, 0.4989, 0.9911], ["S", 0.1781, 0.4989, 0.1045], ["W", 0.511, 0.3326, 0.0476], ["S", 0.1775, 0.9987, 0.9915], ["S", 0.179, 0.0004, 0.105], ["W", 0.6773, 0.6644, 0.048], ["S", 0.3442, 0.3318, 0.9911], ["S", 0.3451, 0.333, 0.1044], ["W", 0.8451, 0.0005, 0.0485], ["S", 0.512, 0.6654, 0.9909], ["S", 0.511, 0.6656, 0.1043], ["W", 0.6779, 0.1665, 0.0481], ["S", 0.3445, 0.8324, 0.9915], ["S", 0.3449, 0.8327, 0.1044], ["W", 0.8447, 0.4992, 0.0482], ["S", 0.5112, 0.1661, 0.9912], ["S", 0.5111, 0.1667, 0.1044], ["W", 0.0135, 0.8326, 0.0488], ["S", 0.6784, 0.4994, 0.9911], ["S", 0.6772, 0.4988, 0.1045], ["W", 0.0108, 0.3323, 0.0479], ["S", 0.6778, 0.9995, 0.992], ["S", 0.6771, 0.999, 0.1047], ["Al", 0.7689, 0.4324, 0.4684], ["Al", 0.018, 0.255, 0.5621], ["O", 0.037, 0.0974, 0.7595], ["O", 0.68, 0.8301, 0.5367], ["O", 0.094, 0.6002, 0.4493], ["O", 0.84, 0.7644, 0.2168], ["Nd", 0.4806, 0.7134, 0.5975], ["O", 0.0897, 0.3732, 0.7975], ["Al", 0.4536, 0.0803, 0.7674], ["Al", 0.8463, 0.8746, 0.2646], ["Nd", 0.5284, 0.8272, 0.756], ["O", 0.5361, 0.1375, 0.3792], ["O", 0.1307, 0.2453, 0.3476], ["Al", 0.7579, 0.8686, 0.6573], ["O", 0.9173, 0.8845, 0.4793], ["O", 0.8141, 0.3332, 0.7939], ["O", 0.3807, 0.004, 0.6332], ["Al", 0.3086, 0.8263, 0.655], ["O", 0.006, 0.2231, 0.6743], ["O", 0.0805, 0.8931, 0.5727], ["O", 0.0267, 0.099, 0.8602], ["O", 0.0728, 0.1597, 0.4512], ["O", 0.2569, 0.6112, 0.751], ["O", 0.9217, 0.7922, 0.3015], ["O", 0.7292, 0.8608, 0.8989], ["O", 0.4516, 0.2861, 0.6396], ["O", 0.6463, 0.6858, 0.6511], ["O", 0.8094, 0.1724, 0.3492], ["O", 0.0156, 0.7721, 0.3973], ["Al", 0.9836, 0.444, 0.7762], ["Nd", 0.7007, 0.9106, 0.3699], ["O", 0.7763, 0.3667, 0.5232], ["O", 0.6915, 0.4388, 0.7249], ["O", 0.9123, 0.7848, 0.7519], ["Al", 0.1368, 0.5336, 0.3032], ["Nd", 0.8176, 0.7092, 0.5625], ["Nd", 0.503, 0.467, 0.6977], ["Al", 0.3506, 0.0446, 0.378], ["O", 0.2828, 0.314, 0.8137], ["Al", 0.8921, 0.0332, 0.4745], ["Nd", 0.7764, 0.1838, 0.688], ["Nd", 0.5943, 0.6157, 0.855], ["O", 0.5753, 0.5543, 0.5477], ["Nd", 0.8524, 0.5647, 0.2819], ["O", 0.4455, 0.8012, 0.6766], ["O", 0.1724, 0.4248, 0.4135], ["Al", 0.1255, 0.1919, 0.7053], ["O", 0.2558, 0.366, 0.7221], ["O", 0.2434, 0.8475, 0.4946], ["O", 0.3492, 0.4872, 0.626], ["O", 0.3697, 0.1345, 0.7281], ["O", 0.0028, 0.3674, 0.2877], ["O", 0.9099, 0.8766, 0.6367], ["Al", 0.2968, 0.484, 0.7831], ["Al", 0.9127, 0.6954, 0.8072], ["O", 0.1114, 0.1635, 0.576], ["O", 0.4324, 0.4216, 0.3805], ["Al", 0.5104, 0.1076, 0.5846], ["O", 0.6732, 0.2277, 0.6135], ["O", 0.7455, 0.5459, 0.8159], ["O", 0.1263, 0.3851, 0.5195], ["Nd", 0.1594, 0.4806, 0.6686], ["O", 0.7296, 0.4154, 0.346], ["O", 0.5582, 0.999, 0.5505], ["O", 0.3805, 0.6854, 0.5133], ["Al", 0.2743, 0.4217, 0.3599], ["O", 0.9535, 0.9706, 0.3816], ["Al", 0.8762, 0.7462, 0.4374], ["O", 0.8458, 0.615, 0.4795], ["Al", 0.7203, 0.2594, 0.3725], ["Al", 0.0987, 0.2193, 0.8094], ["Nd", 0.1444, 0.6281, 0.5329], ["O", 0.7439, 0.0059, 0.444], ["O", 0.6386, 0.5532, 0.3077], ["O", 0.3583, 0.5954, 0.8404], ["Nd", 0.3836, 0.3465, 0.5708], ["Nd", 0.4692, 0.908, 0.4691], ["O", 0.8608, 0.5463, 0.6071], ["Al", 0.4281, 0.3187, 0.4322], ["Al", 0.2044, 0.7396, 0.7579], ["O", 0.5974, 0.0706, 0.7427], ["O", 0.3, 0.1432, 0.4206], ["O", 0.7227, 0.9802, 0.6221], ["O", 0.2459, 0.6956, 0.6089], ["O", 0.1665, 0.7641, 0.6966], ["O", 0.3469, 0.8944, 0.781], ["O", 0.8429, 0.3617, 0.4226], ["O", 0.0746, 0.5772, 0.358], ["Nd", 0.5432, 0.6397, 0.4737], ["O", 0.5, 0.4083, 0.8821], ["O", 0.9669, 0.3593, 0.5958], ["O", 0.4119, 0.1508, 0.5438], ["O", 0.8768, 0.1127, 0.5304], ["O", 0.9154, 0.0472, 0.2823], ["Al", 0.6327, 0.5015, 0.3708], ["Al", 0.397, 0.268, 0.8449], ["O", 0.1109, 0.6502, 0.2645], ["Nd", 0.1902, 0.0122, 0.5069], ["Al", 0.0247, 0.8834, 0.3494], ["O", 0.0346, 0.6349, 0.7878], ["O", 0.7674, 0.9369, 0.7144], ["O", 0.7731, 0.8968, 0.8077], ["Al", 0.0663, 0.0109, 0.613], ["O", 0.3069, 0.8751, 0.395], ["O", 0.5083, 0.7695, 0.4158], ["O", 0.7207, 0.6736, 0.4008], ["Al", 0.1783, 0.3405, 0.4675], ["Al", 0.9608, 0.2047, 0.3126], ["O", 0.1729, 0.0936, 0.6643], ["O", 0.2631, 0.1116, 0.8722], ["O", 0.5161, 0.2366, 0.8076], ["Al", 0.813, 0.3753, 0.5843], ["Al", 0.8751, 0.922, 0.8598], ["O", 0.3505, 0.3709, 0.4766], ["Al", 0.8797, 0.9259, 0.7571], ["Al", 0.7153, 0.9949, 0.5594], ["Al", 0.1466, 0.7252, 0.4032], ["O", 0.2934, 0.5423, 0.3174], ["Al", 0.3492, 0.1247, 0.6676], ["Al", 0.6881, 0.3817, 0.7868], ["O", 0.1976, 0.023, 0.3456], ["O", 0.6104, 0.4001, 0.4351], ["O", 0.9606, 0.4451, 0.7111], ["Al", 0.1249, 0.1193, 0.3899], ["Al", 0.027, 0.459, 0.4098], ["O", 0.9341, 0.8034, 0.8557], ["O", 0.4904, 0.5826, 0.7692], ["O", 0.665, 0.8032, 0.2833], ["Nd", 0.9011, 0.6225, 0.6893], ["H", 0.6256, 0.6328, 0.3002], ["H", 0.5919, 0.7636, 0.2593], ["H", 0.1523, 0.6744, 0.2327], ["H", 0.8238, 0.773, 0.1829], ["H", 0.2772, 0.0582, 0.8967], ["H", 0.7351, 0.8829, 0.9327], ["H", 0.2902, 0.5854, 0.8642], ["H", 0.1157, 0.0953, 0.8709]]}, "structure_after_r2scan": {"lattice_angstrom": [[10.97, 0.0, 0.0], [-5.485, 9.5, 0.0], [0.0, 0.0, 27.573]], "sites_fractional": [["W", 0.2055, 0.6511, 0.0444], ["S", 0.8721, 0.3184, 0.9873], ["S", 0.8725, 0.3186, 0.1013], ["W", 0.3725, 0.985, 0.0445], ["S", 0.0391, 0.6518, 0.9875], ["S", 0.039, 0.6504, 0.1016], ["W", 0.2057, 0.1516, 0.0445], ["S", 0.8752, 0.8184, 0.9881], ["S", 0.872, 0.818, 0.101], ["W", 0.372, 0.4841, 0.044], ["S", 0.0392, 0.1513, 0.9873], ["S", 0.0388, 0.1517, 0.1014], ["W", 0.5386, 0.8177, 0.0443], ["S", 0.2052, 0.4845, 0.9872], ["S", 0.2056, 0.4843, 0.1011], ["W", 0.5383, 0.3183, 0.044], ["S", 0.2052, 0.9841, 0.9879], ["S", 0.2064, 0.9854, 0.1017], ["W", 0.7058, 0.6513, 0.044], ["S", 0.3713, 0.3173, 0.9871], ["S", 0.3723, 0.3184, 0.1013], ["W", 0.8729, 0.9851, 0.0444], ["S", 0.5385, 0.6507, 0.987], ["S", 0.539, 0.651, 0.1009], ["W", 0.7054, 0.1526, 0.0445], ["S", 0.3721, 0.818, 0.9875], ["S", 0.3723, 0.8178, 0.1012], ["W", 0.8723, 0.485, 0.0443], ["S", 0.5385, 0.1516, 0.9873], ["S", 0.5388, 0.1523, 0.1013], ["W", 0.0398, 0.8178, 0.045], ["S", 0.7055, 0.4847, 0.987], ["S", 0.7053, 0.4849, 0.101], ["W", 0.0387, 0.3179, 0.0442], ["S", 0.7058, 0.9863, 0.9882], ["S", 0.7054, 0.9849, 0.1012], ["Al", 0.7616, 0.4349, 0.4727], ["Al", 0.0181, 0.2561, 0.5775], ["O", 0.0193, 0.1133, 0.7514], ["O", 0.6685, 0.8382, 0.5368], ["O", 0.0814, 0.5916, 0.4541], ["O", 0.8415, 0.7828, 0.2196], ["Nd", 0.4721, 0.7177, 0.5946], ["O", 0.0782, 0.3826, 0.7941], ["Al", 0.45, 0.0889, 0.7654], ["Al", 0.8469, 0.8693, 0.2726], ["Nd", 0.5131, 0.8319, 0.75], ["O", 0.5327, 0.1259, 0.3945], ["O", 0.1236, 0.2419, 0.3538], ["Al", 0.7435, 0.8738, 0.6554], ["O", 0.911, 0.888, 0.487], ["O", 0.8025, 0.35, 0.7949], ["O", 0.3749, 0.0147, 0.6318], ["Al", 0.2994, 0.836, 0.651], ["O", 0.0092, 0.23, 0.6541], ["O", 0.0777, 0.8837, 0.5757], ["O", 0.022, 0.1071, 0.8543], ["O", 0.0685, 0.1577, 0.458], ["O", 0.2483, 0.6199, 0.7466], ["O", 0.9273, 0.7861, 0.3069], ["O", 0.7425, 0.8413, 0.8987], ["O", 0.4382, 0.2945, 0.6396], ["O", 0.6327, 0.6923, 0.6513], ["O", 0.8036, 0.1666, 0.3557], ["O", 0.0145, 0.7729, 0.407], ["Al", 0.968, 0.4472, 0.7727], ["Nd", 0.715, 0.9189, 0.3766], ["O", 0.7483, 0.3566, 0.5268], ["O", 0.6769, 0.4533, 0.7238], ["O", 0.9021, 0.793, 0.7453], ["Al", 0.1264, 0.523, 0.3048], ["Nd", 0.8061, 0.7169, 0.5622], ["Nd", 0.4903, 0.4799, 0.6928], ["Al", 0.3477, 0.043, 0.3852], ["O", 0.2713, 0.324, 0.8075], ["Al", 0.8886, 0.0408, 0.4832], ["Nd", 0.7641, 0.1806, 0.6835], ["Nd", 0.5813, 0.6288, 0.8464], ["O", 0.5631, 0.566, 0.5507], ["Nd", 0.8629, 0.5501, 0.2983], ["O", 0.4325, 0.8064, 0.6741], ["O", 0.1619, 0.4242, 0.419], ["Al", 0.1151, 0.2029, 0.6967], ["O", 0.2395, 0.3761, 0.7162], ["O", 0.2236, 0.8439, 0.4882], ["O", 0.3362, 0.4945, 0.6244], ["O", 0.3599, 0.1375, 0.7274], ["O", 0.9916, 0.3559, 0.2896], ["O", 0.8929, 0.8865, 0.6307], ["Al", 0.2845, 0.4919, 0.7792], ["Al", 0.9072, 0.707, 0.8012], ["O", 0.1171, 0.1564, 0.5737], ["O", 0.4248, 0.4208, 0.3859], ["Al", 0.5047, 0.1199, 0.5832], ["O", 0.6668, 0.233, 0.6161], ["O", 0.7379, 0.5649, 0.8134], ["O", 0.132, 0.3831, 0.53], ["Nd", 0.156, 0.503, 0.6657], ["O", 0.7094, 0.395, 0.3542], ["O", 0.5494, 0.0104, 0.5485], ["O", 0.3711, 0.688, 0.5131], ["Al", 0.2649, 0.4195, 0.3658], ["O", 0.9508, 0.9625, 0.3887], ["Al", 0.8705, 0.7509, 0.4437], ["O", 0.84, 0.618, 0.4861], ["Al", 0.7139, 0.2496, 0.3821], ["Al", 0.0866, 0.2273, 0.8038], ["Nd", 0.1396, 0.6102, 0.5349], ["O", 0.7454, 0.0227, 0.4513], ["O", 0.6488, 0.5526, 0.3145], ["O", 0.3481, 0.6051, 0.8362], ["Nd", 0.3727, 0.3556, 0.5701], ["Nd", 0.4782, 0.9211, 0.4674], ["O", 0.8372, 0.5522, 0.6083], ["Al", 0.421, 0.3182, 0.438], ["Al", 0.1948, 0.7468, 0.7533], ["O", 0.593, 0.079, 0.7405], ["O", 0.2945, 0.1416, 0.4275], ["O", 0.6975, 0.9822, 0.6229], ["O", 0.2424, 0.7031, 0.6068], ["O", 0.1532, 0.7641, 0.6919], ["O", 0.3405, 0.8994, 0.7773], ["O", 0.8372, 0.3623, 0.4291], ["O", 0.0428, 0.5588, 0.3557], ["Nd", 0.5273, 0.6352, 0.4748], ["O", 0.4868, 0.4222, 0.8763], ["O", 0.9694, 0.3917, 0.595], ["O", 0.4017, 0.1612, 0.544], ["O", 0.8768, 0.1213, 0.5402], ["O", 0.9114, 0.04, 0.2917], ["Al", 0.6261, 0.4975, 0.3769], ["Al", 0.3864, 0.2806, 0.8397], ["O", 0.0968, 0.6275, 0.2618], ["Nd", 0.1808, 0.0166, 0.5114], ["Al", 0.0262, 0.8771, 0.3559], ["O", 0.0223, 0.6401, 0.7807], ["O", 0.7549, 0.9467, 0.712], ["O", 0.7688, 0.8989, 0.8054], ["Al", 0.0622, 0.0056, 0.6124], ["O", 0.3059, 0.8726, 0.3986], ["O", 0.5177, 0.783, 0.4191], ["O", 0.7144, 0.6737, 0.4077], ["Al", 0.1674, 0.3401, 0.4736], ["Al", 0.9553, 0.2007, 0.3181], ["O", 0.1608, 0.0895, 0.6647], ["O", 0.2508, 0.1239, 0.8677], ["O", 0.5072, 0.2455, 0.8054], ["Al", 0.8027, 0.3852, 0.586], ["Al", 0.8804, 0.9268, 0.8556], ["O", 0.3438, 0.377, 0.4803], ["Al", 0.8706, 0.9344, 0.753], ["Al", 0.7037, 0.0029, 0.5599], ["Al", 0.1568, 0.7594, 0.431], ["O", 0.2823, 0.5355, 0.322], ["Al", 0.3411, 0.1322, 0.6671], ["Al", 0.6765, 0.3966, 0.7855], ["O", 0.1962, 0.0227, 0.3523], ["O", 0.6032, 0.4048, 0.441], ["O", 0.9422, 0.435, 0.7076], ["Al", 0.1201, 0.1161, 0.3953], ["Al", 0.0186, 0.4648, 0.4101], ["O", 0.959, 0.8269, 0.8475], ["O", 0.4792, 0.5921, 0.765], ["O", 0.6683, 0.7991, 0.2955], ["Nd", 0.8862, 0.6194, 0.6878], ["H", 0.6394, 0.6342, 0.3072], ["H", 0.5879, 0.7587, 0.2744], ["H", 0.1641, 0.7175, 0.2489], ["H", 0.8106, 0.7871, 0.1876], ["H", 0.2455, 0.0339, 0.8723], ["H", 0.7074, 0.8925, 0.9168], ["H", 0.2799, 0.5885, 0.861], ["H", 0.1229, 0.1094, 0.8638]]}, "definitions": "The barrier for holes is the channel's valence edge less the insulator's, and that for electrons is the insulator's conduction edge less the channel's. By our own rule, the glass's valence edge passes over one filled level for every 20 anions, which in oxides usually puts it 0.2 to 0.7 eV under the highest, and with nitrogen can put it further. Its conduction edge passes over up to as many empty levels that are spread over fewer than ten atoms.", "run_times": ["r²SCAN and HSE06 on the channel in our DFT code, 2 runs (3 to 12 atoms): 22 to 28 s each on 16 vCPUs (AMD EPYC, Intel Xeon).", "melt, quench and vibrations of the glass with PET-MAD, 6 runs (115 atoms): 969 to 2,540 s each on 4 vCPUs (AMD EPYC, Intel Xeon).", "r²SCAN relaxation of the glass in our DFT code, 6 runs (115 atoms): 91 to 423 s each on 16 vCPUs (AMD EPYC, Intel Xeon).", "levels of the glass in our DFT code, once with HSE06 and twice with dielectric-dependent PBE0, 6 runs (115 atoms): 174 to 506 s each on 16 vCPUs (AMD EPYC, Intel Xeon).", "melt and quench of the film with PET-MAD, 16 runs (137 atoms): 819 to 2,213 s each on 4 vCPUs (AMD EPYC, Intel Xeon).", "relaxation of the sheet on the film with PET-MAD and D3, 16 runs (173 atoms): 257 to 993 s each on 4 vCPUs (AMD EPYC, Intel Xeon).", "r²SCAN+rVV10 relaxation of the stack in our DFT code, 16 runs (173 atoms): 75 to 126 s each on 16 vCPUs (AMD EPYC, Intel Xeon)."]}